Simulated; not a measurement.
{"material": "amorphous Sb₆₀Ge₆Se₃₄", "family": "selector and phase-change alloys", "design": {"base": "Sb", "second": "Se", "second_percent": 34, "third": "Ge", "third_percent": 6, "fourth": null, "fourth_percent": 0}, "nominal_atomic_percent": {"Ge": 6.0, "Sb": 60.0, "Se": 34.0}, "method": "A learned potential (a NEP) cooled 6 melts of about 100 atoms (starting temperature 1200 K) at 0.7 to 2.1 K/ps, under 0.3 GPa, and another, PET-MAD, annealed them. r²SCAN+rVV10 then relaxed each glass's atoms and volume at 0 K. The melts were cooled under a load, which was chosen to bring six trial glasses near their measured densities. So fast a quench leaves more disorder than a real glass has, and the composition may really crystallise or unmix. The cells were relaxed in r²SCAN+rVV10 at one k-point, without spin, first by VASP and then more tightly by our DFT code, which moved a cell's atoms by up to 0.59 Å. The density, the neighbours, the spectrum and HSE06's levels are our DFT code's, of the cells as it left them. The moduli, the formation energy and any dielectric constant are VASP's, of the cells as VASP had left them. A cell counts as relaxed if no force is over 0.15 eV/Å. A learned potential proposes how the ions follow a strain or a field, and directions in which it slides are pinned. That can leave one cell's modulus a fifth too high. The moduli are Voigt's averages, an upper bound. Neighbours are counted within 0.4 Å of the sum of their covalent radii but not across four-membered rings, and their means are over the atoms. The mean bond length averages each kind of bond's median. The formation energy is from the elements' crystals and molecules, whose runs had their own cutoff and k-meshes, with no correction. The electrons' responses are plain r²SCAN's. The spectrum is our DFT code's, of independent electrons on a 2×2×2 mesh, with the empty bands raised by HSE06's shift. Tauc's line is fitted where α is 100,000 to 400,000 per cm. The index is at 1550 nm, from that spectrum alone. The index leaves out the defects' absorption, below the Tauc gap or under 0.25 eV in r²SCAN. A nearly gapless cell's index can be a fifth from the others'. The gap between a cell's HSE06 levels is left out where its gap at Γ in r²SCAN+rVV10 is under 0.25 eV, as such a cell may have a lower state with spin. In plain r²SCAN the mean gap of the cells whose HSE06 gaps are given is 0.40 eV at Γ, but 0.18 eV on the spectrum's mesh, so a gap at Γ can overstate a cell's band gap.", "check_against_measurements": {"summary": "Against measurements on chalcogenide films and glasses, this method's mean error, and its root-mean-square error in a change, were: density 3% low and 4% (32 cases, and 1 with no value); Young's modulus 14% low and 20% (32 cases); index 7% high and 11% (18 cases); dielectric constant κ 4% high and 24% (8 cases, and 2 with no value); Tauc gap 22% low and 29% (27 cases). Over amorphous materials of all sorts, they were 1% high and 2% for 50 bond lengths, and 1% high and 13% for 53 coordination numbers. Between like materials the Tauc gap did no better than predicting no change. There were too few cases to judge dielectric constant κ. No formation energy or thermal conductivity was compared. The check didn't have our DFT code's relaxation, spectra and levels, so the errors with those are untested.", "properties": {"density": {"bar": "met", "least_change_taken_as_resolved": "10%"}, "Young's modulus": {"bar": "missed, with an error in a change of 20%, against a bar of 13% and 44% for predicting no change", "least_change_taken_as_resolved": "22%"}, "refractive index": {"bar": "missed, with an error in a change of 11%, against a bar of 3.5% and 22% for predicting no change", "least_change_taken_as_resolved": "13%"}, "mean bond length": {"bar": "missed, with an error in a change of 2.7% among films, against a bar of 2% and 22% for predicting no change", "least_change_taken_as_resolved": "4%"}, "mean coordination number": {"bar": "missed, with an error in a change of 13% (15% among films), against a bar of 10% and 69% for predicting no change", "least_change_taken_as_resolved": "17%"}}, "failed": {"Tauc gap, between like materials": "an error in a change of 29%, against a bar of 9% and 24% for predicting no change"}}, "density_g_per_cm3": {"mean": 5.7, "standard_error": 0.018, "cells": 6}, "youngs_modulus_gpa": null, "refractive_index": {"mean": 4.931, "standard_error": 0.077, "cells": 6}, "tauc_gap_ev": {"mean": 0.427, "standard_error": 0.063, "cells": 6}, "mean_coordination": {"mean": 2.857, "standard_error": 0.024, "cells": 6}, "mean_bond_length_angstrom": {"mean": 2.743, "standard_error": 0.004, "cells": 6}, "formation_energy_ev_per_atom": {"mean": -0.027, "standard_error": 0.004, "cells": 6}, "reuss_lower_bound_on_youngs_modulus_gpa": null, "neighbours": {"Ge": {"Ge": {"number": 0.056, "median_distance_angstrom": 2.543}, "Sb": {"number": 1.472, "median_distance_angstrom": 2.715}, "Se": {"number": 2.306, "median_distance_angstrom": 2.435}}, "Sb": {"Ge": {"number": 0.147, "median_distance_angstrom": 2.715}, "Sb": {"number": 2.022, "median_distance_angstrom": 2.913}, "Se": {"number": 0.989, "median_distance_angstrom": 2.647}}, "Se": {"Ge": {"number": 0.407, "median_distance_angstrom": 2.435}, "Sb": {"number": 1.745, "median_distance_angstrom": 2.647}}}, "spectrum": {"note": "Near and below the gap it includes the defect states that so fast a quench leaves. There one cell's transition can dominate, and so coarse a mesh can exaggerate it. Points that those lowest transitions dominate are left out.", "photon_energy_ev": [0.9, 1.4, 1.9, 2.4, 2.9, 3.4], "epsilon_2": [10.271, 14.645, 18.468, 19.832, 19.156, 17.162]}, "each_cells_hse06_gap_between_levels_at_gamma_ev": [null, 0.417, 0.559, 0.727, 0.499, 0.575], "hse06_shift_of_the_spectrum_ev": 0.22, "each_cells_refractive_index": [5.168, 4.641, 5.017, 5.099, 4.769, 4.952], "notes_on_the_results": {"why_null": "Values of youngs_modulus_gpa and reuss_lower_bound_on_youngs_modulus_gpa that aren't known to be sound are left out.", "remarks": ["2 of the 6 melts showed Bragg peaks at first, and ended amorphous only when cooled again, faster.", "Cell 1 gave no response to a field. As VASP had left it, its gap in r²SCAN is under 0.25 eV, which is too narrow for a finite field.", "Cell 2 gave no response to a field. As VASP had left it, its gap in r²SCAN is under 0.25 eV, which is too narrow for a finite field.", "Cell 3 gave no response to a field. As VASP had left it, its gap in r²SCAN is under 0.25 eV, which is too narrow for a finite field.", "Cell 4 gave no response to a field. As VASP had left it, its Born charges missed their sum rule by over 0.1 e an atom, as a stalled run's can, and it is left out.", "HSE06's highest filled and lowest empty levels at Γ may be a defect's.", "HSE06's shift is how much further apart it puts the six levels on each side of the gap, on average, than r²SCAN does.", "Tauc's line is fitted to the cells' mean r²SCAN spectrum of independent electrons, raised by HSE06's shift, where α is 100,000 to 400,000 cm⁻¹.", "The cells that have a spectrum have a mean density of 5.700 g/cm³.", "These cells' mean spectrum absorbs at the index's wavelength (α is about 90,000 cm⁻¹), so that figure is the real part."]}, "run_times": ["melt and quench on a learned NEP in LAMMPS, and an anneal on PET-MAD-S 1.6, 6 runs (100 atoms): 866 to 1,388 s each on 4 vCPUs (AMD EPYC).", "r²SCAN+rVV10 relaxation in our DFT code, 6 runs (100 atoms): 121 to 256 s each on 8 vCPUs (AMD EPYC, Intel Xeon).", "r²SCAN optical spectrum and HSE06 levels in our DFT code, 6 runs (100 atoms): 158 to 301 s each on 16 vCPUs (AMD EPYC, Intel Xeon)."]}